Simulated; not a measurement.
{"film": "amorphous sp²-bonded BN", "guest": "Rh", "method": "Plane-wave PAW DFT in our DFT code, at Γ, in fixed periodic cells with one added atom of the guest. Many starts were proposed by a learned potential, and r²SCAN found every structure here, with a cutoff of 330 eV, coarse grids and a held total spin. Energies are single points at those structures, with a free spin and the program's search for lower electronic states, in r²SCAN, r²SCAN+rVV10 and PBEsol at 570 eV, and in HSE06 and DD-PBE0 at 510 eV. (The cutoffs are smooth, and the program's warnings quote their upper ends, 10% higher.) Another method may prefer another site, spin or path than r²SCAN's. DD-PBE0 is PBE0 with 1/ε∞ of exact exchange, here 0.27. A full shell with a wide gap was tested for a magnetic state only in r²SCAN. There is no spin–orbit coupling, and no thermal or zero-point term. A cell's highest filled and lowest empty Kohn–Sham levels are given where they lie at the guest, shifted for its images, which can put them outside the gap.", "cells": "The film is modelled by 5 periodic cells, with no surface, which were chosen from 12 for a low energy and a wide gap. Each was built from chosen groups, with no dangling bond, by Wooten, Winer and Weaire's bond switching on our own rough springs, at a chosen 2.1 g/cm³, so its chemistry is assumed, and a deposited film has more defects. The learned potential PET-MAD-S 1.6 then relaxed each, with or without a brief anneal, and kept whichever of 20 or more local disturbances lowered it, and r²SCAN+rVV10 relaxed it to zero stress. This record uses 3 of them.", "check_against_measurements": "We found no measured energy of solution or charge level to check these against. Ten ions' bonds in silica, two silicate glasses and As₂Se₃ were a mean of 3.7% from those in X-ray absorption, and mostly too long, which missed our mark of 3%. The measured ions have compensating charges nearby, which these lack, and six are in a glass of another composition.", "known_errors": "Cells scatter by a median 0.14 eV, and in 10 trials another seed's first search moved the stablest energy by a mean of 0.15 eV (each about 6% of a typical one), and at worst by 0.65 eV. In cells four times as large, 9 energies at charge +1 moved by a mean of 0.02 eV (about 1%), 16 at +2 by 0.10 eV (2%), and 10 at higher charges by 0.25 eV (5%), and at worst by 0.53 eV. About a tenth of charged sites have a potential that is centred away from the guest, and can be further off. VASP's r²SCAN, at the same structures, differed from 21 energies of solution by a mean of 0.04 eV (1.5%). A search twice as hard found a site over 0.1 eV lower for 16 of 81 charges, and ended that much higher for 3. Real films have rarer and deeper sites, and other defects, than a few small cells do, and their density may differ.", "film_alone": {"atoms_in_a_cell": {"B": 66, "N": 66}, "density_g_per_cm3": 2.14, "r²SCAN_permittivity_at_Γ_as_a_median_of_three_cells": {"static": 5.74, "optical": 3.69}, "gap_at_Γ_eV": {"r²SCAN": 2.53, "r²SCAN+rVV10": 2.5, "PBEsol": 1.99, "HSE06": 3.39, "DD-PBE0": 4.33}, "flaws_summed_over_these_cells": {"B with 4 bonds": 2}}, "definitions": "An energy of solution is that of moving one atom from its own crystal (fcc Rh, relaxed in each semilocal method on a dense mesh), or from the vacuum, to the lowest site found in a cell. Any electrons go to or from the middle of that method's gap. A real contact sets another Fermi level, and each eV higher adds the charge × 1 eV, so a negative energy needn't mean that the metal dissolves. A charge is the whole cell's, and needn't be the guest's oxidation state. Its images are corrected by Kumagai and Oba's scheme. Charges from −1 to +3 were tried. A learned potential relaxed over 100 starts in a cell, in its voids and its bonds, and at each charge r²SCAN relaxed the lowest few and some others. In cell 1 r²SCAN also started from low sites found there for Ru. In cell 2 r²SCAN also started from low sites found there for Ni. The guest replaces no atom, so a slow reaction with the film could end lower. A charge has values only if r²SCAN leaves no loose electron, hole or spin in the film in at least half of the cells, though the film's own bonds may take up or give a pair of electrons. A level under 0 or over the gap lies in a band. Two of the film's atoms count as bonded up to 0.33 Å over their covalent radii's sum, unless both are Si, Ge, B or P and they share two or more N, O or C neighbours. A bond is listed as broken or made only if their distance also changes by over 0.5 Å, and a metal's contacts with metals, Si or Ge aren't listed.", "stablest_charge_at_mid-gap": {"r²SCAN": "0", "PBEsol": "+1", "HSE06": "+1", "DD-PBE0": "+1"}, "its_mean_energy_of_solution_eV": {"from_its_crystal": {"PBEsol": 1.32}, "from_the_free_atom": {"r²SCAN": -4.23, "r²SCAN+rVV10": -4.62, "PBEsol": -5.35, "HSE06": -3.77, "DD-PBE0": -3.72}}, "references'_moments_μB": {"the_free_atom": 3.0}, "mean_charge_levels_over_the_valence_edge_eV": {"r²SCAN": {"+2/+1": -0.38, "0/−1": 1.47}, "r²SCAN+rVV10": {"+2/+1": -0.38, "+1/0": 1.05, "0/−1": 1.45}, "PBEsol": {"+2/+1": -0.67, "+1/−1": 1.08}, "HSE06": {"+2/+1": 0.16, "+1/0": 1.72, "0/−1": 2.26}, "DD-PBE0": {"+2/+1": 0.67, "+1/0": 2.19, "0/−1": 2.78}}, "methods_agree_on": {"the_stablest_charge": false, "the_sign_from_its_crystal": true, "the_sign_from_the_free_atom": true}, "by_charge": {"−1": {"mean_from_its_crystal_eV": {"r²SCAN+rVV10": 1.37, "PBEsol": 1.49}, "mean_from_the_free_atom_eV": {"r²SCAN": -4.02, "r²SCAN+rVV10": -4.42, "PBEsol": -5.18, "HSE06": -3.18, "DD-PBE0": -3.08}, "r²SCAN_lowest_sites": {"cell 1": {"charge_correction_in_that_eV": 0.26, "film's_bonds_changed": {"broken": {"B–N": 2}, "made": {"B–N": 2}}, "neighbours_Å": "B 2.01, N 2.06, B 2.16, N 2.25, N 2.62", "guest's_Bader_charge_e": -0.05, "cell's_moment_μB": 0, "highest_filled_level": {"over_the_film's_valence_edge_eV": 1.45, "share_on_the_guest": 0.71}, "atoms_within_3.6_Å_of_the_guest_xyz": "B 0.29 1.27 -1.53; N -1.03 1.65 0.68; B 1.92 0.91 -0.36; N 1.01 -2.01 -0.19; N -0.66 -1.89 1.69; B 0.68 -2.41 1.22; N 1.39 2.13 -1.20; B -1.76 -2.13 0.71; B -0.61 1.77 2.17; N 2.61 -0.28 -1.14; B 2.32 -1.65 -0.83; N -1.08 -1.23 -2.51; B 0.06 -2.84 -0.96; B -1.47 0.19 -2.64; N -0.50 1.23 -2.73; N -1.33 -2.67 -0.56; B -0.47 -0.96 2.85; B -2.42 1.85 0.09; N -0.98 0.38 2.86; B -0.93 2.99 0.09; B -1.97 -1.91 -1.58; N 2.79 1.32 0.82; N 0.82 2.53 2.14; B 2.22 1.97 1.96"}, "cell 2": {"from_its_crystal_eV": 2.24, "charge_correction_in_that_eV": 0.3, "film's_bonds_changed": {"broken": {"B–N": 1}, "made": {"B–N": 2}}, "neighbours_Å": "B 2.06, B 2.15, N 2.18, N 2.40, B 2.50, N 2.51, B 2.55", "guest's_Bader_charge_e": -0.04, "cell's_moment_μB": 0, "highest_filled_level": {"over_the_film's_valence_edge_eV": 1.4, "share_on_the_guest": 0.66}}, "cell 3": {"charge_correction_in_that_eV": 0.24, "film's_bonds_changed": {"broken": {"B–N": 6}, "made": {"B–N": 7}}, "neighbours_Å": "B 1.90, B 2.17, N 2.21, N 2.52", "guest's_Bader_charge_e": -0.1, "cell's_moment_μB": 0, "highest_filled_level": {"over_the_film's_valence_edge_eV": 0.99, "share_on_the_guest": 0.62}, "lowest_empty_level": {"over_the_film's_valence_edge_eV": 3.03, "share_on_the_guest": 0.31}}}}, "0": {"mean_from_its_crystal_eV": {"PBEsol": 1.52}, "mean_from_the_free_atom_eV": {"r²SCAN": -4.23, "r²SCAN+rVV10": -4.62, "PBEsol": -5.15, "HSE06": -3.75, "DD-PBE0": -3.7}, "r²SCAN_lowest_sites": {"cell 1": {"from_its_crystal_eV": 0.69, "film's_bonds_changed": {"broken": {"B–N": 1}, "made": {"B–N": 2}}, "neighbours_Å": "B 1.94, N 2.11, N 2.72", "guest's_Bader_charge_e": 0.14, "cell's_moment_μB": 1.0, "guest's_Hirshfeld_moment_μB": 0.89, "lowest_empty_level": {"share_on_the_guest": 0.8}, "atoms_within_3.6_Å_of_the_guest_xyz": "B -0.21 -1.90 0.29; N 1.47 -0.79 -1.29; N -1.98 -0.09 1.86; B -1.04 -1.11 2.27; N 2.74 0.37 0.84; N -0.92 -2.33 1.44; B 2.80 -0.72 -0.30; N 0.47 -2.84 -0.55; B 1.47 0.00 -2.56; B 1.34 -2.23 -1.49; B -1.70 1.32 2.16; N -0.13 -0.80 3.33"}, "cell 2": {"from_its_crystal_eV": 2.13, "film's_bonds_changed": {"broken": {"B–N": 1}, "made": {"B–N": 2}}, "neighbours_Å": "B 2.05, N 2.18, B 2.23, N 2.36, N 2.71", "guest's_Bader_charge_e": 0.21, "cell's_moment_μB": 1.0, "guest's_Hirshfeld_moment_μB": 0.77, "highest_filled_level": {"over_the_film's_valence_edge_eV": 0.22, "share_on_the_guest": 0.52}, "lowest_empty_level": {"over_the_film's_valence_edge_eV": 1.51, "share_on_the_guest": 0.62}}, "cell 3": {"film's_bonds_changed": {"broken": {"B–N": 6}, "made": {"B–N": 7}}, "neighbours_Å": "B 1.97, N 2.28, N 2.39, B 2.45", "guest's_Bader_charge_e": 0.27, "cell's_moment_μB": 1.0, "guest's_Hirshfeld_moment_μB": 0.86, "lowest_empty_level": {"over_the_film's_valence_edge_eV": 0.94, "share_on_the_guest": 0.71}}}}, "+1": {"mean_from_its_crystal_eV": {"r²SCAN+rVV10": 1.37, "PBEsol": 1.32}, "mean_from_the_free_atom_eV": {"r²SCAN": -4.02, "r²SCAN+rVV10": -4.42, "PBEsol": -5.35, "HSE06": -3.77, "DD-PBE0": -3.72}, "r²SCAN_lowest_sites": {"cell 1": {"from_its_crystal_eV": 1.83, "charge_correction_in_that_eV": 0.29, "film's_bonds_changed": {"broken": {"B–N": 2}, "made": {"B–N": 4}}, "neighbours_Å": "N 1.97, N 2.04, B 2.05", "guest's_Bader_charge_e": 0.43, "cell's_moment_μB": 0, "lowest_empty_level": {"over_the_film's_valence_edge_eV": 0.51, "share_on_the_guest": 0.51}}, "cell 2": {"from_its_crystal_eV": 1.32, "charge_correction_in_that_eV": 0.16, "film's_bonds_changed": {"broken": {"B–N": 2}, "made": {"B–N": 3}}, "neighbours_Å": "N 2.06, B 2.12, N 2.12, N 2.14, N 2.26", "guest's_Bader_charge_e": 0.47, "cell's_moment_μB": 0, "highest_filled_level": {"over_the_film's_valence_edge_eV": 0.01, "share_on_the_guest": 0.71}, "atoms_within_3.6_Å_of_the_guest_xyz": "N 1.45 -0.83 1.19; B 0.18 1.23 -1.71; N 0.71 -0.10 -1.99; N -0.74 -0.46 1.95; N -1.24 1.34 -1.33; B 0.42 -1.37 1.93; B -2.05 0.11 -1.51; B 2.17 -0.17 -1.80; B -0.36 0.73 2.76; B -2.06 -1.07 2.02; B -0.03 -1.05 -2.93; N -0.49 2.14 2.37; N 0.96 2.38 -2.01; B 2.72 -1.32 1.51; N -3.27 -0.07 -0.84; N -1.84 -0.63 -2.80; N -0.46 -2.39 -2.42; N 2.79 -1.41 -1.49; B -3.43 0.62 0.44; N -3.09 -0.05 1.70; B -1.85 2.71 -1.35"}, "cell 3": {"from_its_crystal_eV": 1.0, "charge_correction_in_that_eV": 0.18, "film's_bonds_changed": {"broken": {"B–N": 3}, "made": {"B–N": 4}}, "neighbours_Å": "N 1.99, N 2.11, N 2.15, B 2.22, N 2.24, B 2.25", "guest's_Bader_charge_e": 0.52, "cell's_moment_μB": 0, "highest_filled_level": {"over_the_film's_valence_edge_eV": -0.16, "share_on_the_guest": 0.4}}}}, "+2": {"mean_from_its_crystal_eV": {"r²SCAN": 3.03, "r²SCAN+rVV10": 3.0, "PBEsol": 2.99}, "mean_from_the_free_atom_eV": {"r²SCAN": -2.38, "r²SCAN+rVV10": -2.79, "PBEsol": -3.68, "HSE06": -2.24, "DD-PBE0": -2.22}, "r²SCAN_lowest_sites": {"cell 1": {"charge_correction_in_that_eV": 1.04, "film's_bonds_changed": {"broken": {"B–N": 1}, "made": {"B–N": 2}}, "neighbours_Å": "N 2.08, N 2.11, N 2.19, N 2.31, N 2.56", "guest's_Bader_charge_e": 0.83, "cell's_moment_μB": 1.0, "guest's_Hirshfeld_moment_μB": 0.84, "lowest_empty_level": {"over_the_film's_valence_edge_eV": 0.34, "share_on_the_guest": 0.73}, "atoms_within_3.6_Å_of_the_guest_xyz": "N -1.35 -0.47 1.52; N 0.82 0.61 -1.85; N -0.53 2.08 -0.43; N -0.28 -2.29 0.14; B 0.89 -0.78 -2.09; B 0.31 1.87 -1.69; N -2.47 0.41 -0.53; B -1.15 -1.97 1.27; B -2.62 -0.23 0.75; N -0.41 -1.58 -2.25; B -2.00 1.86 -0.55; B -0.64 -2.63 -1.30; B -0.84 -0.55 2.93; B -0.41 3.49 0.06; N 2.20 -1.35 -2.41; B -1.22 -0.88 -3.20; N 3.17 -1.20 1.12; B 0.49 -3.49 0.68; N 0.02 -1.71 3.16"}, "cell 2": {"from_its_crystal_eV": 2.89, "charge_correction_in_that_eV": 0.93, "film's_bonds_changed": {"broken": {"B–N": 2}, "made": {"B–N": 2}}, "neighbours_Å": "N 1.97, N 2.12, N 2.14, B 2.23, N 2.30", "guest's_Bader_charge_e": 0.74, "cell's_moment_μB": 1.0, "guest's_Hirshfeld_moment_μB": 0.65, "lowest_empty_level": {"over_the_film's_valence_edge_eV": -0.59, "share_on_the_guest": 0.57}}, "cell 3": {"from_its_crystal_eV": 2.48, "charge_correction_in_that_eV": 0.92, "film's_bonds_changed": {"broken": {"B–N": 3}, "made": {"B–N": 4}}, "neighbours_Å": "N 1.91, N 2.09, N 2.19, N 2.23, B 2.31, B 2.33", "guest's_Bader_charge_e": 0.71, "cell's_moment_μB": 1.0, "guest's_Hirshfeld_moment_μB": 0.49, "lowest_empty_level": {"over_the_film's_valence_edge_eV": -0.52, "share_on_the_guest": 0.42}, "atoms_within_3.6_Å_of_the_guest_xyz": "N 1.53 -0.15 1.15; N -0.01 -2.05 -0.44; N -0.19 2.18 0.03; N -2.03 0.68 -0.64; B -1.51 1.72 0.34; B 0.47 1.90 -1.27; B 1.56 1.27 1.58; B -1.59 0.94 -2.08; B -0.43 -2.71 0.78; N -1.03 -1.94 1.84; B -0.70 -2.16 -1.82; B 1.13 -2.45 -1.35; N -0.49 1.82 -2.36; B -3.16 -0.29 -0.32; N 1.86 2.24 -1.51; B 2.45 -0.80 2.05; N 2.35 2.25 0.94; N 0.49 -2.17 -2.61; N 0.99 1.58 2.90; B -2.49 -1.98 1.47; N -2.24 2.42 1.37"}}}}, "charges_with_no_value": {"+3": "In r²SCAN a hole lies in the film, or in a new bond between its anions, in most or all of the cells."}, "doubts": ["Some of these results are doubtful; see the notes after them."], "notes_on_the_results": {"doubts": ["At charge −1 in cell 1, the film ends 0.60 eV lower in r²SCAN once the guest is taken out again, and that gain isn't counted.", "At charge −1 in cell 2, the film ends 2.75 eV lower in r²SCAN once the guest is taken out again, and that gain isn't counted.", "At charge −1 in cell 3, the film ends 2.37 eV lower in r²SCAN once the guest is taken out again, and that gain isn't counted.", "At charge 0 in cell 1, the guest binds to or undoes a flaw of the cell's own (B with 4 bonds), which may hold some of the charge, and may be rarer in a real film.", "At charge 0 in cell 2, the film ends 2.75 eV lower in r²SCAN once the guest is taken out again, and that gain isn't counted.", "At charge 0 in cell 3, the film ends 2.37 eV lower in r²SCAN once the guest is taken out again, and that gain isn't counted.", "At charge +1 in cell 1, the guest binds to or undoes a flaw of the cell's own (B with 4 bonds), which may hold some of the charge, and may be rarer in a real film.", "At charge +1 in cell 2, the film ends 2.57 eV lower in r²SCAN once the guest is taken out again, and that gain isn't counted.", "At charge +1 in cell 3, the film ends 1.78 eV lower in r²SCAN once the guest is taken out again, and that gain isn't counted.", "At charge +2 in cell 1, the film ends 0.60 eV lower in r²SCAN once the guest is taken out again, and that gain isn't counted.", "At charge +2 in cell 2, the film ends 2.57 eV lower in r²SCAN once the guest is taken out again, and that gain isn't counted.", "At charge +2 in cell 3, the film ends 1.78 eV lower in r²SCAN once the guest is taken out again, and that gain isn't counted."]}, "run_times": ["the guest's starting places, by geometry alone, 3 runs: 13 to 14 s each on 4 vCPUs (AMD EPYC, Intel Xeon).", "relaxations with a learned potential, and not DFT, 30 runs (133 atoms): 8 to 56 s each on one shared H100.", "relaxations at each charge, in r²SCAN at the searches' cutoff, in our DFT code, 2 runs (133 atoms): 4,669 to 5,459 s each on 16 vCPUs (AMD EPYC 9755, Intel Xeon 6975P-C).", "relaxations at each charge, in r²SCAN at the searches' cutoff, in our DFT code, 10 runs (133 atoms): 260 to 5,771 s each on 4 vCPUs (AMD EPYC 9755, Intel Xeon).", "single points in r²SCAN, then r²SCAN+rVV10, then PBEsol, with the search for lower states, in our DFT code, 15 runs (132 to 133 atoms): 33 to 725 s each on 8 vCPUs (AMD EPYC, AMD EPYC 9755, Intel Xeon).", "single points in HSE06, then DD-PBE0, with the search for lower states, in our DFT code, 3 runs (132 atoms): 12 to 15 s each on one H200.", "relaxations of the film with the guest taken out, in r²SCAN at the searches' cutoff, in our DFT code, 10 runs (132 atoms): 51 to 1,757 s each on 4 vCPUs (AMD EPYC, AMD EPYC 9755, Intel Xeon).", "single points in r²SCAN, with the search for lower states, in our DFT code, 10 runs (132 atoms): 37 to 176 s each on 8 vCPUs (AMD EPYC 9755).", "single points in HSE06, then DD-PBE0, with the search for lower states, in our DFT code, 12 runs (133 atoms): 24 to 40 s each on one H100.", "relaxations at each charge, in r²SCAN at the searches' cutoff, in our DFT code (133 atoms): 282 s on one H100.", "the free atom in r²SCAN, in our DFT code (1 atoms): 34 s on 8 vCPUs (AMD EPYC).", "the free atom in r²SCAN+rVV10, in our DFT code (1 atoms): 91 s on 8 vCPUs (Intel Xeon).", "the free atom in PBEsol, in our DFT code (1 atoms): 21 s on 8 vCPUs (AMD EPYC).", "the free atom in HSE06, in our DFT code (1 atoms): 59 s on 8 vCPUs (Intel Xeon).", "the free atom in DD-PBE0, in our DFT code (1 atoms): 44 s on 8 vCPUs (AMD EPYC).", "the guest's own crystal, relaxed in r²SCAN, in our DFT code (1 atoms): 12 s on 8 vCPUs (AMD EPYC).", "the guest's own crystal, relaxed in r²SCAN+rVV10, in our DFT code (1 atoms): 25 s on 8 vCPUs (Intel Xeon).", "the guest's own crystal, relaxed in PBEsol, in our DFT code (1 atoms): 13 s on 8 vCPUs (AMD EPYC)."]}